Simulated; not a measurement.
{"material": "amorphous SiO₂/largely crystalline HfO₂ with an oxide layer of 75% Zr and 25% Sc", "family": "dipole layers between amorphous silica and largely crystalline hafnia", "design": {"dopant": "Zr", "codopant": "Sc", "share": 25}, "added_cations_1e14_per_cm2": {"Sc": 1.81, "Zr": 5.44}, "method": "Learned potentials made this structure. NEP89 quenched the two films, and PET-MAD relaxed them, and then, with every mass set to 25 u, melted the middle of the stack at 5000 K, held it at 3200 K for 4.5 ps, cooled it to 1400 K in 9 ps and then to 100 K, and relaxed it. r²SCAN at 500 eV (PAW, Γ point, dipole correction) then relaxed it for up to 12 steps, towards 0.12 eV/Å. Atoms tagged 0 stayed where the potentials put them, and those tagged 2 moved as one body. The undoped stacks' and crystalline oxides' values were calculated beforehand in the DFT code, with the same PAW files. A threshold shift is the vacuum step of a blank, which is the same stack with a layer of HfO₂, less this stack's.", "check_against_measurements": "This method missed its check: for six elements, differences between mean shifts were 0.32 V off, where 0.25 was allowed and predicting no change gives 0.44. That supports a large change's direction, and not its size. The other quantities are unchecked. Measured with Sc alone, in other stacks: −0.05 V for a whole film of its oxide, with fixed charge taken out (Adachi et al., ECS Transactions 11(4), 157, 2007). No measured shift was compared for Zr.", "limits": "There is no silicon channel, gate metal or fixed charge, and the layer was put at the interface by hand. The potentials have no explicit long-range electrostatics. PET-MAD's energies favour large dipoles more than r²SCAN's do, so it probably exaggerates differences between layers. The slab's free faces can set its gap. The melt's height is fixed by an assumed volume for each oxide, which the added thickness mostly repeats.", "note": "This is one small glass. Its step scatters from glass to glass by 0.6 to 1.2 V, depending on the layer, so only the mean of many is a prediction. A state's shares are as the DFT code divides it among the atoms, and another division would give other shares.", "zero_of_the_shifts": "The blank only adds HfO₂ to HfO₂, which should shift nothing, yet its vacuum step lies 0.26 ± 0.05 V from that of the stack with no layer, for an unknown cause. So the zero of these shifts is unsure by about that much, and those from the blank were mostly more negative than the measured ones. This layer's mean shift is negative from the blank and positive from the stack with no layer, so the calculation doesn't show which way it moves a threshold.", "threshold_shift_of_all_cells_V": {"mean": -0.095, "standard_error": 0.066, "cells": 127, "mean_from_the_stack_with_no_layer": 0.167}, "r2SCAN": {"vacuum_step_hafnia_less_silica_eV": -1.454, "slab_gap_eV": 4.026, "highest_filled_state_shares": {"O": 0.95, "Si": 0.0, "Hf": 0.04, "Zr": 0.0, "Sc": 0.0}, "lowest_empty_state_shares": {"O": 0.35, "Si": 0.0, "Hf": 0.31, "Zr": 0.3, "Sc": 0.03}, "threshold_shift_V": -0.139, "largest_force_left_eV_per_angstrom": 0.094, "dopants": {"Sc": {"effective_coordination_number": 5.17, "oxygen_bond_angstrom": 2.128, "share_of_its_oxygens_on_Si": 0.42, "share_of_its_oxygens_on_Hf": 0.5}, "Zr": {"effective_coordination_number": 5.56, "oxygen_bond_angstrom": 2.103, "share_of_its_oxygens_on_Si": 0.45, "share_of_its_oxygens_on_Hf": 0.55}}, "Si_O_Si_bridges": 40, "oxygens_on_one_Si": 16, "O_O_bonds": 0}, "structure_from_the_learned_potentials": {"cell_angstrom": [10.5, 10.5, 29.0], "elements": "O O O Si O O Si O O Si Si Si O O Si Si O Si O Si O Si Si Si O O Si O Si O O O Si Si O O Si O O Si O O Si O O O O O O O O O O Si O Si Si O O Si O O O O O O O O Si O O O O O O O Hf Hf Hf Hf Hf Hf O Hf O Hf O O O O Hf O Hf O O O Hf O O Hf O O O O O O Hf Hf O O O O Hf Hf O O O O O O O O O O Hf O O O O O Hf Hf Hf Hf O Hf O Hf O O O O O Hf O O Zr O O Zr O Sc O O Zr Zr Zr O O O O O O O Zr Sc O", "tags": "10010000100000111011110111110010001010000100001011110011000110000111010121122221211111121222112222112211111121212121211121222121221122221212122111111111111111111111111", "positions_angstrom": [[3.928, 1.939, 9.796], [1.394, 6.51, 7.469], [8.62, 4.161, 5.212], [9.226, 6.458, 10.333], [8.257, 10.079, 8.751], [5.277, 7.773, 5.683], [3.845, 8.242, 6.251], [9.301, 0.424, 6.65], [4.957, 8.782, 9.703], [4.896, 7.31, 8.962], [1.675, 0.043, 8.837], [8.517, 4.153, 8.34], [9.757, 8.275, 7.383], [2.667, 0.768, 7.8], [8.187, 9.504, 10.317], [5.424, 2.795, 16.619], [2.986, 0.995, 14.047], [6.628, 7.547, 6.537], [4.638, 6.276, 10.166], [3.204, 1.145, 10.949], [6.473, 5.986, 12.042], [5.268, 9.349, 11.134], [4.367, 3.67, 6.254], [7.034, 5.667, 13.58], [9.207, 10.3, 11.298], [9.767, 5.903, 11.755], [9.867, 5.693, 13.357], [5.938, 6.211, 14.612], [2.022, 5.938, 6.086], [6.277, 7.185, 8.104], [8.334, 7.866, 10.411], [3.202, 4.806, 6.12], [3.911, 0.792, 6.79], [8.727, 9.536, 7.301], [6.286, 2.684, 9.887], [3.847, 7.892, 7.855], [9.08, 1.158, 12.231], [3.892, 2.138, 5.832], [4.679, 3.568, 7.844], [0.535, 7.675, 8.19], [0.061, 2.708, 6.38], [9.87, 4.155, 13.974], [7.195, 4.681, 5.882], [7.486, 8.92, 6.47], [1.434, 8.998, 8.433], [0.747, 5.16, 5.37], [10.345, 1.155, 13.242], [3.81, 9.864, 6.009], [0.044, 6.963, 9.546], [6.765, 9.912, 11.062], [8.463, 6.372, 13.877], [2.476, 2.176, 11.924], [7.202, 4.192, 7.42], [10.064, 4.243, 6.031], [7.225, 4.031, 13.522], [4.926, 6.456, 11.794], [5.148, 2.332, 8.772], [7.341, 6.294, 5.821], [0.371, 0.977, 8.636], [3.274, 2.468, 13.338], [2.147, 0.082, 10.362], [2.702, 7.331, 5.497], [9.688, 4.899, 7.483], [8.979, 2.593, 8.456], [5.714, 4.137, 5.404], [4.836, 2.596, 12.81], [2.544, 3.669, 14.177], [8.443, 5.179, 9.636], [9.943, 1.676, 7.505], [3.935, 5.634, 12.7], [5.21, 1.019, 7.786], [4.262, 0.023, 11.743], [9.957, 0.905, 23.788], [1.056, 10.261, 18.177], [3.639, 7.541, 14.733], [1.208, 3.298, 21.772], [2.96, 4.715, 22.254], [1.207, 2.053, 23.36], [8.213, 7.297, 23.363], [1.354, 3.218, 19.657], [6.459, 4.716, 22.253], [8.141, 8.953, 19.614], [4.866, 8.126, 12.179], [4.753, 2.873, 19.695], [2.085, 7.751, 17.454], [3.687, 9.559, 13.797], [6.556, 2.058, 19.577], [8.219, 8.547, 21.781], [5.15, 3.808, 17.95], [1.209, 5.826, 21.973], [9.96, 9.961, 22.266], [1.211, 8.547, 21.78], [9.963, 5.789, 18.393], [2.888, 1.906, 19.206], [9.963, 8.594, 23.743], [2.959, 8.596, 23.736], [8.209, 2.05, 23.358], [2.957, 3.348, 23.729], [4.211, 6.692, 19.369], [4.864, 8.556, 19.611], [9.958, 3.346, 23.734], [4.708, 0.577, 21.97], [9.999, 9.554, 20.233], [6.31, 4.532, 20.177], [6.708, 7.536, 19.141], [2.985, 9.463, 19.999], [2.765, 5.988, 18.136], [1.172, 8.675, 19.485], [4.71, 5.83, 21.965], [2.998, 4.392, 20.055], [6.456, 3.347, 23.724], [2.389, 5.584, 16.015], [2.957, 9.964, 22.262], [1.681, 7.599, 15.402], [2.964, 6.153, 23.782], [6.409, 9.83, 20.184], [8.211, 0.574, 21.974], [1.108, 6.65, 19.381], [2.685, 9.665, 15.756], [4.573, 9.236, 17.703], [2.958, 0.907, 23.785], [5.351, 9.579, 14.778], [1.206, 0.575, 21.975], [4.706, 3.303, 21.77], [6.458, 9.964, 22.262], [9.983, 4.537, 20.143], [6.46, 6.153, 23.781], [9.896, 2.236, 19.153], [8.214, 3.298, 21.772], [8.211, 5.826, 21.97], [8.101, 3.328, 19.656], [5.261, 8.096, 16.086], [4.707, 2.053, 23.354], [4.712, 7.3, 23.36], [9.959, 6.151, 23.786], [9.96, 4.713, 22.258], [9.333, 0.449, 15.686], [1.21, 7.298, 23.364], [7.212, 8.044, 16.265], [6.461, 8.595, 23.734], [8.081, 4.888, 18.33], [4.71, 8.552, 21.778], [6.456, 0.907, 23.782], [2.98, 0.281, 17.406], [1.237, 4.37, 18.01], [0.725, 6.243, 14.06], [0.715, 4.333, 15.545], [4.501, 1.513, 17.005], [1.707, 9.054, 13.594], [0.881, 0.127, 14.65], [10.305, 5.885, 16.452], [6.079, 5.727, 18.508], [8.672, 2.434, 11.331], [9.374, 7.78, 18.297], [4.021, 5.305, 14.748], [6.733, 2.741, 11.949], [10.152, 1.192, 17.435], [0.073, 8.804, 15.511], [1.439, 1.358, 16.328], [4.672, 6.258, 16.943], [9.856, 2.975, 16.314], [6.983, 2.497, 16.298], [4.839, 3.656, 15.408], [8.546, 10.254, 18.063], [8.86, 8.963, 16.538], [8.381, 2.544, 14.918], [7.72, 1.326, 13.238]]}, "structure_after_r2SCAN": {"cell_angstrom": [10.5, 10.5, 29.0], "elements": "O O O Si O O Si O O Si Si Si O O Si Si O Si O Si O Si Si Si O O Si O Si O O O Si Si O O Si O O Si O O Si O O O O O O O O O O Si O Si Si O O Si O O O O O O O O Si O O O O O O O Hf Hf Hf Hf Hf Hf O Hf O Hf O O O O Hf O Hf O O O Hf O O Hf O O O O O O Hf Hf O O O O Hf Hf O O O O O O O O O O Hf O O O O O Hf Hf Hf Hf O Hf O Hf O O O O O Hf O O Zr O O Zr O Sc O O Zr Zr Zr O O O O O O O Zr Sc O", "tags": "10010000100000111011110111110010001010000100001011110011000110000111010121122221211111121222112222112211111121212121211121222121221122221212122111111111111111111111111", "positions_angstrom": [[3.928, 1.966, 9.784], [1.394, 6.51, 7.469], [8.62, 4.161, 5.212], [9.227, 6.448, 10.315], [8.257, 10.079, 8.751], [5.277, 7.773, 5.683], [3.845, 8.242, 6.251], [9.301, 0.424, 6.65], [4.989, 8.791, 9.673], [4.896, 7.31, 8.962], [1.675, 0.043, 8.837], [8.517, 4.153, 8.34], [9.757, 8.275, 7.383], [2.667, 0.768, 7.8], [8.212, 9.493, 10.303], [5.539, 2.766, 16.503], [3.056, 0.98, 13.979], [6.628, 7.547, 6.537], [4.662, 6.279, 10.162], [3.222, 1.154, 10.929], [6.58, 6.051, 11.981], [5.308, 9.363, 11.095], [4.367, 3.67, 6.254], [7.146, 5.671, 13.502], [9.266, 10.265, 11.261], [9.808, 5.861, 11.704], [9.971, 5.66, 13.297], [6.047, 6.208, 14.536], [2.022, 5.938, 6.086], [6.277, 7.185, 8.104], [8.341, 7.858, 10.401], [3.202, 4.806, 6.12], [3.911, 0.792, 6.79], [8.727, 9.536, 7.301], [6.312, 2.668, 9.854], [3.847, 7.892, 7.855], [9.162, 1.142, 12.162], [3.892, 2.138, 5.832], [4.679, 3.568, 7.844], [0.535, 7.675, 8.19], [0.061, 2.708, 6.38], [9.984, 4.123, 13.902], [7.195, 4.681, 5.882], [7.486, 8.92, 6.47], [1.434, 8.998, 8.433], [0.747, 5.16, 5.37], [10.443, 1.159, 13.15], [3.81, 9.864, 6.009], [0.043, 6.955, 9.533], [6.8, 9.93, 11.049], [8.579, 6.351, 13.842], [2.514, 2.202, 11.899], [7.202, 4.192, 7.42], [10.064, 4.243, 6.031], [7.317, 4.036, 13.417], [5.013, 6.468, 11.767], [5.148, 2.332, 8.772], [7.341, 6.294, 5.821], [0.371, 0.977, 8.636], [3.348, 2.456, 13.295], [2.153, 0.097, 10.358], [2.702, 7.331, 5.497], [9.688, 4.899, 7.483], [8.979, 2.593, 8.456], [5.714, 4.137, 5.404], [4.903, 2.567, 12.749], [2.626, 3.648, 14.153], [8.426, 5.181, 9.626], [9.943, 1.676, 7.505], [4.053, 5.608, 12.673], [5.21, 1.019, 7.786], [4.291, 0.024, 11.686], [10.059, 0.881, 23.64], [1.151, 10.252, 18.057], [3.732, 7.537, 14.658], [1.31, 3.274, 21.625], [3.062, 4.691, 22.106], [1.31, 2.028, 23.212], [8.316, 7.273, 23.216], [1.45, 3.193, 19.519], [6.562, 4.692, 22.105], [8.24, 8.931, 19.474], [4.918, 8.136, 12.138], [4.86, 2.857, 19.556], [2.187, 7.736, 17.358], [3.759, 9.536, 13.729], [6.659, 2.05, 19.444], [8.321, 8.522, 21.633], [5.257, 3.793, 17.816], [1.312, 5.802, 21.825], [10.063, 9.937, 22.118], [1.313, 8.523, 21.632], [10.063, 5.773, 18.238], [2.985, 1.888, 19.079], [10.066, 8.569, 23.595], [3.061, 8.571, 23.588], [8.311, 2.026, 23.21], [3.06, 3.324, 23.581], [4.335, 6.664, 19.227], [4.966, 8.527, 19.479], [10.06, 3.322, 23.586], [4.811, 0.553, 21.822], [10.098, 9.53, 20.09], [6.416, 4.514, 20.031], [6.806, 7.511, 19.022], [3.079, 9.44, 19.857], [2.866, 5.962, 18.027], [1.267, 8.643, 19.339], [4.813, 5.806, 21.817], [3.089, 4.377, 19.902], [6.559, 3.322, 23.576], [2.499, 5.569, 15.934], [3.059, 9.939, 22.115], [1.761, 7.574, 15.297], [3.066, 6.128, 23.634], [6.51, 9.81, 20.037], [8.313, 0.549, 21.826], [1.199, 6.615, 19.253], [2.744, 9.656, 15.665], [4.668, 9.223, 17.586], [3.061, 0.883, 23.637], [5.432, 9.58, 14.689], [1.309, 0.551, 21.828], [4.809, 3.279, 21.622], [6.561, 9.94, 22.114], [10.081, 4.521, 19.997], [6.563, 6.129, 23.633], [9.995, 2.208, 19.043], [8.317, 3.274, 21.624], [8.314, 5.802, 21.822], [8.203, 3.316, 19.514], [5.36, 8.09, 15.976], [4.81, 2.029, 23.206], [4.814, 7.275, 23.212], [10.062, 6.127, 23.638], [10.063, 4.689, 22.11], [9.436, 0.431, 15.567], [1.313, 7.274, 23.217], [7.301, 8.007, 16.192], [6.564, 8.571, 23.586], [8.188, 4.869, 18.185], [4.812, 8.528, 21.63], [6.559, 0.882, 23.635], [3.078, 0.267, 17.302], [1.334, 4.33, 17.867], [0.85, 6.215, 13.943], [0.86, 4.263, 15.46], [4.604, 1.497, 16.893], [1.789, 9.034, 13.512], [0.97, 0.115, 14.56], [10.43, 5.861, 16.316], [6.196, 5.715, 18.36], [8.735, 2.406, 11.257], [9.471, 7.758, 18.159], [4.144, 5.299, 14.703], [6.799, 2.708, 11.89], [10.241, 1.162, 17.331], [0.167, 8.78, 15.428], [1.533, 1.372, 16.228], [4.777, 6.232, 16.811], [9.949, 2.945, 16.223], [7.102, 2.465, 16.222], [4.978, 3.622, 15.279], [8.641, 10.231, 17.932], [8.946, 8.947, 16.404], [8.496, 2.519, 14.834], [7.807, 1.301, 13.173]]}, "run_times": ["melt and quench of 2 cells with the learned potential PET-MAD, 64 runs (167 atoms): 2,352 to 5,204 s each on 4 vCPUs (AMD EPYC, Intel Xeon).", "r²SCAN relaxation, 128 runs (167 atoms): 99 to 1,208 s each on 16 vCPUs (AMD EPYC, Intel Xeon).", "HSE06 single point, 4 runs (167 atoms): 460 to 646 s each on 16 vCPUs (AMD EPYC)."]}